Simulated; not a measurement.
{"title": "Next cycle's ligand exchange, on α-cristobalite SiO₂(101) with 4.9 single silanols per nm²: first InMe₃ binds at O–H and loses Me as CH₄; then H₂O replaces the grafted group's Me with OH, releasing CH₄ (twice); and in this step SiH₃(NiPr₂) binds at the grafted group's O–H and loses NiPr₂ as HNiPr₂", "sort": "next cycle's ligand exchange", "process": "Steps of this sort occur in a precursor's half-cycle of atomic layer deposition. These molecules and this surface are one of many combinations that were calculated for comparison, and need not be a working process.", "equation": "In–O–H* + SiH₃(NiPr₂) → In–O–SiH₃* + HNiPr₂", "notation": "A star marks what is bound to the surface. The atoms before a grafted atom count the surface's hydrogens that its ligands have taken, and it may be bonded to more. Me is methyl and NiPr₂ is diisopropylamido.", "surface": "α-cristobalite SiO₂(101) with 4.9 single silanols per nm², carrying the product of O–H* + InMe₃ → O–InMe₂* + CH₄, and then of O–InMe₂* + H₂O → O–InMe(OH)* + CH₄, and then of O–InMe(OH)* + H₂O → O–In(OH)₂* + CH₄. Its In atom is bonded to one O and one OH of the face's own", "molecules": ["InMe₃, trimethylindium (TMIn)", "H₂O, water", "SiH₃(NiPr₂), (diisopropylamino)silane (DIPAS)", "HNiPr₂, diisopropylamine"], "series": [{"series": "on α-cristobalite SiO₂(101) with 4.9 single silanols per nm², at a grafted M–OH: SiH₃(NiPr₂) binds at O–H and loses NiPr₂ as HNiPr₂", "what_changes": "the hydroxide or amide that is grafted beneath", "here": "In(OH)₂"}], "method": {"slab": "The slab was cut from the bulk crystal, with two sheets of tetrahedra. Its lowest layers are held at the bulk's places, and their cut bonds are capped with H. Its top was annealed with the learned potential PET-MAD-S 1.6, and r²SCAN+rVV10 then chose among several forms. The cell has r²SCAN+rVV10's own lattice constants. For this record DFT relaxed all but the 40 held atoms of the slab's 116 (InSi₃₂H₁₇O₆₆), in a periodic cell of 12.86 by 12.86 Å at 99° (1.63 nm²) that is 27.5 Å high. Any DFT that went into making the slab beforehand, as for its lattice constants, was done in our DFT code, another plane-wave PAW code.", "dft": "Plane-wave PAW DFT in VASP 6.6.1, with a cutoff of 500 eV, the Γ point alone, Gaussian smearing of 0.01 eV and a dipole correction. Each gas is one molecule in a box, at the same cutoff. The PAW datasets are VASP's C_GW_new, H_GW, In_d, N_GW_new, O_GW_new and Si, whose projectors are applied in real space on slabs. Structures were converged on r²SCAN+rVV10's own forces, to 0.03 eV/Å unless a doubt says otherwise, by our optimiser, in which a learned potential only chooses the next point. Each energy is then a single point from a fresh start, with its total moment held at a whole number. Where a closed shell on a slab had orbitals that polarise easily, or a narrow gap, a start with opposed moments was tried too, and a triplet if that won, if the gap was narrow or, in r²SCAN+rVV10, if one atom had filled and empty levels close together. A molecule with a small gap was tried at other total moments. Other methods began from r²SCAN+rVV10's moments, and on a slab kept an open shell's total. The lowest state is given, and that search can miss a lower one. The values in HSE06-D3(BJ), rev-vdW-DF2 and RPBE are such single points on r²SCAN+rVV10's structures, and not those methods' own minima or saddles. RPBE has no dispersion term, so can put a state that dispersion binds, as it does a large adsorbed molecule, far too high. Short launches in RPBE start each run, seed its spins, and print the charges of r²SCAN+rVV10's orbitals, which they then hold still. Their energies and forces, of which VASP can warn, aren't used.", "search": "Paths were searched with the potential PET-MAD (PET-MAD-S 1.6, learned from r²SCAN without spin), with D3(BJ) added. From 5 choices of reacting atoms it relaxed 224 poses with the bonds half made, tried to climb from 34 of them to saddles, and drove the bonds from 20 other starts, and found 26 paths, repeats included. The choices were of these sorts: at an OH bonded to one In, with that group's own hydrogen; at an OH bonded to one In, whose proton is passed on by an OH bonded to one Si; at an OH bonded to one In, whose proton is passed on by an OH bonded to one In and one Si. A second learned potential made 171 further searches for saddles and relaxed 200 poses of the adsorbed gas. The path that is given began as the second potential's proposal. 5 of the lowest paths were then tried in DFT. The record gives one that runs downhill from the gas if there is one, and otherwise the lowest, preferring those without side reactions. Each saddle has a negative curvature in DFT, and was followed down on both sides. A lower path, or another reaction altogether, may exist. Any barrier between the gas and the path's start wasn't searched for in DFT.", "clusters": "A value “on a cluster” is the slab's in HSE06-D3(BJ), plus the named method's less HSE06-D3(BJ)'s on C6H28InNO5Si3, which is cut from each structure around the reacting atoms, with H on its 7 cut bonds. A gas is its own cluster. Those runs are PySCF's, all-electron and scalar-relativistic (X2C), with density fitting and no counterpoise correction. The functionals are in x2c-TZVPPall with added diffuse functions, and the VV10 and rVV10 terms are evaluated on densities that were converged without them. Whatever the cluster leaves out, such as most of a molecule's binding by dispersion, stays the hybrid's. As a test of the cut, the change from r²SCAN+rVV10 to HSE06-D3(BJ) in the reaction energy differs by 0.05 eV between cluster and slab, or 7% of that value. In six other cases, ωB97M-V's values on a cluster lay a mean 0.07 eV (6%) from its values on the whole slab in our DFT code, mostly binding more, and 0.19 eV (25%) for one adsorption.", "zero_point_terms": "They are harmonic, from the vibrations of 15 atoms at and around the reacting bonds, with all the others held. Each is for r²SCAN+rVV10's own states, and needn't suit a method whose value is between others. None is given for a value whose free molecule isn't wholly among those atoms. DFT's are from central differences of 0.03 Å, which soften the turning of an X–H, so that a free H₂'s or HF's reads up to about 200i cm⁻¹. "}, "known_errors": ["This sort of step missed our check against measurements. Against 4 measured apparent activation energies, of silanes with silica's OH and of water with Al–CH₃, with zero-point terms added, r²SCAN+rVV10 was off by 0.27 eV on average (31% of their mean size), and too low in 2. On the same structures the error was 0.26 eV (30%) in HSE06-D3(BJ), 0.28 eV (33%) in rev-vdW-DF2, 0.48 eV (56%) in RPBE. Of 5 differences over 0.3 eV between those cases, r²SCAN+rVV10 had the right sign in 3, and was off by 0.45 eV (55%) on average. One reference was measured in supercritical CO₂, and one is our slope through two measured rates. No barrier of a metal precursor, or on a nitride, was checked. As a rough test of energies, one molecule's ligand exchanges in r²SCAN+rVV10 released this share of a whole cycle's measured heat, which includes the film's condensation: 72% for Al₂O₃. These checks, and any counts of repeated searches, are from calculations in our DFT code, another code. On our DFT code's structures for 81 cases, VASP's barriers and energies differed from that code's by a mean 0.016 eV in r²SCAN+rVV10 (1.4% of their mean size), by 0.009 eV or less in HSE06-D3(BJ) and RPBE (under 1%), and by 0.031 eV in rev-vdW-DF2 (3%). In the 38 quickest of 64 cases that were repeated whole, r²SCAN+rVV10's values differed by a median 0.013 eV (1%). But three of those searches ended with another path or site, and had values up to fourfold, or 1.5 eV, apart.", "In 97 random steps of this kind, searched with one potential, a second search with twice the tries found a path more than 0.1 eV lower, or one with no barrier, in 16, where barriers averaged 0.9 eV. Three slower ones hadn't ended, and neither search can find a mechanism that wasn't among its routes.", "In our DFT code, a finer k-mesh moved barriers and reaction energies by under 0.01 eV on average (under 1%), and by 0.17 eV at most.", "Energies are electronic ones, extrapolated to no smearing, with no zero-point, thermal or entropy terms and no spin–orbit coupling. They hold for this slab and coverage, and the slab's size wasn't varied for this case."], "doubts": ["Some of these results are doubtful; see the notes after them."], "reacting_bonds": {"site_and_mechanism": "at an OH bonded to one In, whose proton is passed on by an OH bonded to one Si", "bonds_to_form": ["H101–N124", "Si117–O114", "H116–O97"], "bonds_to_break": ["O97–H101", "O114–H116"], "bonds_free_to_break_or_stay": ["Si117–N124"]}, "outcome": "One saddle was found on the path. The path's largest rise is from the path's end to the products apart.", "values": [{"quantity": "barrier", "definition": "The energy of the saddle less that of the path's start.", "eV": {"r²SCAN+rVV10": 0.05, "HSE06-D3(BJ)": 0.1, "rev-vdW-DF2": 0.04, "RPBE": 0.19, "ωB97M-V on a cluster": 0.14}, "agreement": "The slab's 3 methods with dispersion span 0.06 eV.", "zero_point_term_to_add_eV": {"r²SCAN+rVV10": -0.07}}, {"quantity": "saddle's energy from the gas", "definition": "The energy of the saddle less that of the reactants apart. It's negative where the saddle lies below the gas's level.", "eV": {"r²SCAN+rVV10": -0.55, "HSE06-D3(BJ)": -0.48, "rev-vdW-DF2": -0.48, "RPBE": 0.93, "ωB97M-V on a cluster": -0.45}, "agreement": "The slab's 3 methods with dispersion agree on the sign, and span 0.07 eV, or 13% of r²SCAN+rVV10's value. RPBE, without dispersion, has the opposite sign to r²SCAN+rVV10."}, {"quantity": "reverse barrier, with further reactions", "definition": "The energy of the saddle less that of the path's end. It isn't that of the equation as written, since other bonds have changed too (in the path's end, In110–H120 formed, and Si117–H120 parted).", "eV": {"r²SCAN+rVV10": 1.56, "HSE06-D3(BJ)": 1.55, "rev-vdW-DF2": 1.47, "RPBE": 1.57, "ωB97M-V on a cluster": 1.64}, "agreement": "The slab's 3 methods with dispersion span 0.09 eV, or 6% of r²SCAN+rVV10's value.", "zero_point_term_to_add_eV": {"r²SCAN+rVV10": -0.13}}, {"quantity": "largest rise, with further reactions", "definition": "Each method's own largest rise from one state to a later one, between the reactants and the products, among the states that it calculated. In r²SCAN+rVV10 it's from the path's end to the products apart. It isn't that of the equation as written, since other bonds have changed too (in the path's end, In110–H120 formed, and Si117–H120 parted).", "eV": {"r²SCAN+rVV10": 1.42, "HSE06-D3(BJ)": 1.34, "rev-vdW-DF2": 1.33, "RPBE": 0.93, "ωB97M-V on a cluster": 1.38}, "agreement": "The slab's 3 methods with dispersion span 0.09 eV, or 6% of r²SCAN+rVV10's value."}, {"quantity": "adsorption energy", "definition": "The energy of the path's start less that of the reactants apart. It's negative where the gas binds, before it reacts. Only places near the reacting sites were searched.", "eV": {"r²SCAN+rVV10": -0.61, "HSE06-D3(BJ)": -0.58, "rev-vdW-DF2": -0.51, "RPBE": 0.75, "ωB97M-V on a cluster": -0.59}, "agreement": "The slab's 3 methods with dispersion agree on the sign, and span 0.10 eV, or 16% of r²SCAN+rVV10's value. RPBE, without dispersion, has the opposite sign to r²SCAN+rVV10."}, {"quantity": "reaction energy", "definition": "The energy of the products apart less that of the reactants apart. It's negative where the step releases energy. The surface after was relaxed from this path's end, and may not be in its lowest form.", "eV": {"r²SCAN+rVV10": -0.69, "HSE06-D3(BJ)": -0.69, "rev-vdW-DF2": -0.62, "RPBE": -0.69, "ωB97M-V on a cluster": -0.72}, "agreement": "The slab's 3 methods with dispersion agree on the sign, and span 0.07 eV, or 10% of r²SCAN+rVV10's value. RPBE, without dispersion, has the same sign as r²SCAN+rVV10."}, {"quantity": "reaction energy to the lowest product found", "definition": "The same equation's energy, to the lowest product of a separate search over sites and conformers, which a learned potential proposed and DFT relaxed. No path to that product was calculated. This case's series take this value. Its route or site, before it relaxed: at an OH on In, with the proton of a neighbour, an OH bonded to one In and one Si, with the protons on and beside the graft free to move. In it O97 is bonded to H101 and Si73; H101 is bonded to O97; O104 is bonded to Si81 and In110; O105 is bonded to H112 and Si82; O111 is bonded to H113 and In110; H112 is bonded to O105; H113 is bonded to O111; O114 is bonded to H116, Si117 and In110; H116 is bonded to O114; Si117 is bonded to H120, H118, H119 and O114.", "eV": {"r²SCAN+rVV10": -0.89, "HSE06-D3(BJ)": -0.88, "rev-vdW-DF2": -0.84, "RPBE": -0.78}, "agreement": "The slab's 3 methods with dispersion agree on the sign, and span 0.05 eV, or 6% of r²SCAN+rVV10's value. RPBE, without dispersion, has the same sign as r²SCAN+rVV10."}, {"quantity": "reaction energy before anything leaves, with further reactions", "definition": "The energy of the path's end less that of the reactants apart. It isn't that of the equation as written, since other bonds have changed too (in the path's end, In110–H120 formed, and Si117–H120 parted).", "eV": {"r²SCAN+rVV10": -2.11, "HSE06-D3(BJ)": -2.03, "rev-vdW-DF2": -1.95, "RPBE": -0.64, "ωB97M-V on a cluster": -2.09}, "agreement": "The slab's 3 methods with dispersion agree on the sign, and span 0.16 eV, or 8% of r²SCAN+rVV10's value. RPBE, without dispersion, has the same sign as r²SCAN+rVV10."}, {"quantity": "desorption energy of what leaves, with further reactions", "definition": "The energy of the products apart less that of the path's end. It includes the surface's relaxation afterwards, and no barrier to it was searched for. It isn't that of the equation as written, since other bonds have changed too (in the path's end, In110–H120 formed, and Si117–H120 parted).", "eV": {"r²SCAN+rVV10": 1.42, "HSE06-D3(BJ)": 1.34, "rev-vdW-DF2": 1.33, "RPBE": -0.05, "ωB97M-V on a cluster": 1.38}, "agreement": "The slab's 3 methods with dispersion agree on the sign, and span 0.09 eV, or 6% of r²SCAN+rVV10's value. RPBE, without dispersion, has the opposite sign to r²SCAN+rVV10."}], "rate_constants": {"about": "log₁₀ of rates in s⁻¹ over one saddle at one site, by harmonic transition-state theory. Each takes its method's energies, and r²SCAN+rVV10's quantum vibrations of the atoms that the zero-point terms cover, with those under 50 cm⁻¹ raised to that. The spread is that of the methods with dispersion. It isn't the whole error, since tunnelling, other paths, anharmonic motion and the other atoms' entropy are left out. None is given where a barrier is too low for the theory, or from a molecule that the method binds by under 3kT. They haven't been checked against measurements, and aren't rates of growth or etching.", "tables": [{"of": "From the path's start over the saddle. The molecule can desorb instead, so this doesn't rank gases by how readily they react. Another stretch of the step rises by more than this barrier, so the whole step can be slower.", "rates": [{"celsius": 100, "log10_per_second": {"r²SCAN+rVV10": null, "HSE06-D3(BJ)": null, "rev-vdW-DF2": null, "RPBE": null, "ωB97M-V on a cluster": 11.5}}, {"celsius": 200, "log10_per_second": {"r²SCAN+rVV10": null, "HSE06-D3(BJ)": null, "rev-vdW-DF2": null, "RPBE": null, "ωB97M-V on a cluster": 11.7}}, {"celsius": 300, "log10_per_second": {"r²SCAN+rVV10": null, "HSE06-D3(BJ)": null, "rev-vdW-DF2": null, "RPBE": null, "ωB97M-V on a cluster": 11.8}}, {"celsius": 400, "log10_per_second": {"r²SCAN+rVV10": null, "HSE06-D3(BJ)": null, "rev-vdW-DF2": null, "RPBE": null, "ωB97M-V on a cluster": 12.0}}]}]}, "notes": ["In the search for the lowest product the protons around the graft could move. So its bridging O usually keeps an H, with a neighbouring group having lost one instead, and the graft can gain a further bond to the surface. The equation shows neither.", "HSE06-D3(BJ)'s exact exchange is on VASP's coarser grid (PRECFOCK = Fast). "], "states": {"about": "All of these are r²SCAN+rVV10's, unless a key names another method. An atom's number is its place in the cell, and a bonded neighbour is any atom within about 1.3 times the sum of the covalent radii, which at a saddle can be a mere contact. Energies count from the surface before the step, with any arriving gas far away. An imaginary wavenumber is from DFT's curvature along a direction that the optimiser's model gave, so its size is roughly a lower limit. Stiff vibrations are the harmonic ones above 1300 cm⁻¹, of the atoms around the reacting bonds alone. A slab's gap and edges are those of the whole thin slab at its k-points, surface states and underside included, so they aren't the material's own. Where a molecule has no bound empty level, its LUMO is a state of its box. The dipole is the whole cell's, and is positive where its positive end is on top. Bader's charges are from VASP's smooth valence density, in basins that critic2 found, and in tests lay up to 0.23 e from those of our DFT code (about 6% of Si's, and 10% of H's). ", "in_order": [{"state": "the surface before the step", "is": "a minimum", "lengths_Å": {"H116–O97": 3.32, "O97–H101": 0.98, "O114–H116": 0.96}, "stiff_vibrations_per_cm": [3372, 3798], "bonded_neighbours_Å": {"O97": "H101 0.98, Si73 1.62", "H101": "O97 0.98", "O114": "H116 0.96, In110 2.02", "H116": "O114 0.96"}, "bader_charges_e": {"O97": -1.51, "H101": 0.69, "O114": -1.26, "H116": 0.65}, "gap_eV": {"r²SCAN+rVV10": 5.02, "HSE06-D3(BJ)": 6.17}, "band_edges_from_the_vacuum_eV": {"r²SCAN+rVV10": {"highest_filled": -7.62, "lowest_empty": -2.6}, "HSE06-D3(BJ)": {"highest_filled": -8.52, "lowest_empty": -2.35}}, "dipole_e_Å": 0.24}, {"state": "the arriving gas", "is": "a molecule of SiC₆H₁₇N", "lengths_Å": {"Si117–N124": 1.72}, "stiff_vibrations_per_cm": [1367, 1401, 2144, 2209, 2221, 2992, 3025], "bonded_neighbours_Å": {"Si117": "H119 1.48, H120 1.48, H118 1.49, N124 1.72", "N124": "C122 1.47, C125 1.47, Si117 1.72"}, "bader_charges_e": {"Si117": 2.74, "N124": -1.56}, "homo_lumo_gap_eV": {"r²SCAN+rVV10": 4.94, "HSE06-D3(BJ)": 5.33}}, {"state": "the path's start", "is": "a minimum", "energy_eV": -0.61, "lengths_Å": {"H101–N124": 1.72, "Si117–O114": 2.98, "H116–O97": 2.03, "O97–H101": 1.02, "O114–H116": 0.97, "Si117–N124": 1.78}, "bonded_neighbours_Å": {"O97": "H101 1.02, Si73 1.62", "H101": "O97 1.02", "O114": "H116 0.97, In110 1.99", "H116": "O114 0.97", "Si117": "H120 1.47, H119 1.47, H118 1.49, N124 1.78", "N124": "C125 1.50, C122 1.50, Si117 1.78"}, "bader_charges_e": {"O97": -1.51, "H101": 0.66, "O114": -1.23, "H116": 0.63, "Si117": 2.69, "N124": -1.45, "sum over the atoms from the gas": 0.08}, "gap_eV": {"r²SCAN+rVV10": 3.7, "HSE06-D3(BJ)": 4.64}, "dipole_e_Å": 0.16}, {"state": "the saddle", "is": "a saddle", "energy_eV": -0.55, "lengths_Å": {"H101–N124": 1.32, "Si117–O114": 2.77, "H116–O97": 1.81, "O97–H101": 1.2, "O114–H116": 0.98, "Si117–N124": 1.81}, "angles_deg": {"O97–H101–N124": 176, "Si117–N124–H101": 116, "H116–O114–Si117": 93, "N124–Si117–O114": 82, "H101–O97–H116": 77, "O114–H116–O97": 161}, "imaginary_wavenumber_per_cm": 632, "bonded_neighbours_Å": {"O97": "H101 1.20, Si73 1.60", "H101": "O97 1.20, N124 1.32", "O114": "H116 0.98, In110 1.99", "H116": "O114 0.98", "Si117": "H120 1.47, H119 1.47, H118 1.49, N124 1.81", "N124": "H101 1.32, C122 1.52, C125 1.52, Si117 1.81"}, "bader_charges_e": {"O97": -1.51, "H101": 0.59, "O114": -1.26, "H116": 0.65, "Si117": 2.68, "N124": -1.41}, "gap_eV": {"r²SCAN+rVV10": 4.37, "HSE06-D3(BJ)": 5.34}, "dipole_e_Å": 0.42}, {"state": "the path's end", "is": "a minimum", "energy_eV": -2.11, "lengths_Å": {"H101–N124": 1.04, "Si117–O114": 1.6, "H116–O97": 1.0, "O97–H101": 1.77, "O114–H116": 1.62, "Si117–N124": 1.89}, "bonded_neighbours_Å": {"O97": "H116 1.00, Si73 1.62", "H101": "N124 1.04", "O114": "Si117 1.60, In110 2.26", "H116": "O97 1.00", "Si117": "H119 1.47, H118 1.48, O114 1.60, N124 1.89", "N124": "H101 1.04, C125 1.52, C122 1.52, Si117 1.89"}, "bader_charges_e": {"O97": -1.52, "H101": 0.53, "O114": -1.52, "H116": 0.69, "Si117": 2.86, "N124": -1.38}, "gap_eV": {"r²SCAN+rVV10": 5.17, "HSE06-D3(BJ)": 6.01}, "dipole_e_Å": 0.84, "other_bonds_since_the_reactants": "In110–H120 formed, and Si117–H120 parted"}, {"state": "the surface after the step", "is": "a minimum", "lengths_Å": {"Si117–O114": 1.64, "H116–O97": 0.97, "O114–H116": 1.96}, "stiff_vibrations_per_cm": [2192, 2208, 2209, 3567], "bonded_neighbours_Å": {"O97": "H116 0.97, Si73 1.63", "O114": "Si117 1.64, In110 2.02", "H116": "O97 0.97", "Si117": "H119 1.48, H118 1.48, H120 1.49, O114 1.64"}, "bader_charges_e": {"O97": -1.5, "O114": -1.46, "H116": 0.68, "Si117": 2.77}, "gap_eV": {"r²SCAN+rVV10": 4.82, "HSE06-D3(BJ)": 5.85}, "band_edges_from_the_vacuum_eV": {"r²SCAN+rVV10": {"highest_filled": -7.59, "lowest_empty": -2.77}, "HSE06-D3(BJ)": {"highest_filled": -8.31, "lowest_empty": -2.46}}, "dipole_e_Å": 0.08}, {"state": "the leaving gas", "is": "a molecule of C₆H₁₅N", "lengths_Å": {"H101–N124": 1.02}, "stiff_vibrations_per_cm": [1303, 1330, 1339, 1486, 2898, 3005, 3442], "bonded_neighbours_Å": {"H101": "N124 1.02", "N124": "H101 1.02, C125 1.46, C122 1.47"}, "bader_charges_e": {"H101": 0.39, "N124": -1.14}, "homo_lumo_gap_eV": {"r²SCAN+rVV10": 4.99, "HSE06-D3(BJ)": 5.43}}]}, "structures": {"about": "Positions in Å of the reacting groups and the atoms that hold them, with the vacuum along +z. The slab is periodic in its plane, so two bonded atoms may be printed a cell apart. The minima and saddles are r²SCAN+rVV10's.", "the path's start": "Si73 4.85 7.40 12.50; O97 4.83 8.01 14.00; H101 4.67 7.47 14.85; In110 2.80 11.43 15.16; O114 3.71 9.89 16.02; H116 3.92 9.27 15.30; Si117 3.32 7.35 17.53; H118 2.88 6.27 18.45; H119 2.12 7.86 16.84; H120 3.94 8.39 18.37; C121 6.41 8.20 16.91; C122 5.93 6.76 16.85; C123 6.87 5.98 15.94; N124 4.50 6.69 16.38; C125 4.09 5.33 15.88; C126 4.25 4.20 16.89; C127 2.66 5.38 15.37; H128 6.52 8.60 15.90; H129 5.74 8.85 17.46; H130 7.40 8.24 17.38; H131 5.99 6.32 17.87; H132 6.77 6.32 14.91; H133 6.72 4.90 15.95; H134 7.90 6.16 16.26; H135 4.73 5.11 15.02; H136 3.55 4.30 17.72; H137 5.26 4.15 17.31; H138 4.03 3.25 16.39; H139 2.51 6.18 14.64; H140 2.42 4.43 14.88; H141 1.94 5.51 16.18", "the saddle": "Si73 4.84 7.41 12.54; O97 4.79 7.96 14.04; H101 4.62 7.39 15.08; In110 2.81 11.37 15.11; O114 3.71 9.75 15.84; H116 3.98 9.22 15.06; Si117 3.30 7.50 17.40; H118 2.96 6.41 18.35; H119 2.07 7.90 16.72; H120 3.91 8.57 18.22; C121 6.42 8.29 16.83; C122 5.93 6.85 16.79; C123 6.89 6.04 15.93; N124 4.51 6.79 16.25; C125 4.10 5.39 15.82; C126 4.26 4.31 16.88; C127 2.67 5.42 15.31; H128 6.54 8.67 15.81; H129 5.75 8.96 17.37; H130 7.40 8.32 17.31; H131 5.92 6.44 17.81; H132 6.81 6.35 14.88; H133 6.73 4.96 15.96; H134 7.91 6.23 16.26; H135 4.75 5.15 14.98; H136 3.54 4.43 17.69; H137 5.26 4.28 17.32; H138 4.06 3.34 16.41; H139 2.52 6.20 14.56; H140 2.44 4.45 14.85; H141 1.94 5.57 16.11", "the path's end": "Si73 4.89 7.43 12.30; O97 5.03 8.03 13.80; H101 4.75 7.09 15.28; In110 2.64 11.44 15.47; O114 3.68 9.44 15.46; H116 4.40 8.68 14.22; Si117 3.40 8.42 16.65; H118 3.86 8.80 18.01; H119 2.01 7.92 16.76; H120 2.23 11.17 17.14; C121 6.51 8.22 16.80; C122 5.77 6.92 17.05; C123 6.65 5.74 16.66; N124 4.46 6.91 16.27; C125 3.75 5.57 16.24; C126 3.25 5.19 17.62; C127 2.66 5.57 15.19; H128 6.80 8.31 15.75; H129 5.92 9.10 17.08; H130 7.42 8.24 17.40; H131 5.49 6.85 18.11; H132 6.80 5.70 15.58; H133 6.26 4.77 17.00; H134 7.63 5.87 17.12; H135 4.51 4.85 15.92; H136 2.50 5.89 17.98; H137 4.05 5.12 18.36; H138 2.78 4.20 17.56; H139 3.04 5.86 14.21; H140 2.28 4.55 15.10; H141 1.82 6.22 15.45"}, "notes_on_the_results": {"doubts": ["The search met a form of the surface in which one of the step's bonds had already parted, 0.36 eV lower in r²SCAN+rVV10. The energies count from the prepared surface, which is therefore only metastable.", "Off the path, the search met a minimum at -1.25 eV in r²SCAN+rVV10, in which bonds have already changed (H101–O114 formed, and O97–H101 parted). So there may be an easier way, and no value counts from it.", "By the path's end, In110–H120 formed, and Si117–H120 parted too. The equation doesn't show that, and the energies include it.", "Another proposed path, which might be lower, came to nothing in DFT. What stays took another site.", "One of the potential's lowest adsorbed complexes reacted as DFT relaxed it, by this step or another, so there may be a way with no barrier, or a deeper well before the saddle.", "The prepared hydroxide is metastable. "]}, "run_times": ["search for the lowest product with the learned potential PET-MAD and D3(BJ), 4 runs (121 to 141 atoms): 471 to 643 s each on 16 vCPUs (AMD EPYC, Intel Xeon).", "first guesses at the step's saddles with the learned potential PET-MAD and D3(BJ), 4 runs (121 to 141 atoms): 348 to 814 s each on 16 vCPUs (AMD EPYC, Intel Xeon).", "relaxations with a learned potential, and not DFT, 5 runs (116 to 141 atoms): 27 to 57 s each on one shared H100.", "checks of the proposed structures with the learned potential PET-MAD and D3(BJ), 5 runs (121 to 141 atoms): 50 to 517 s each on 8 vCPUs (AMD EPYC, Intel Xeon).", "search for the step's paths with the learned potential PET-MAD and D3(BJ) (141 atoms): 7,069 s on 16 vCPUs (AMD EPYC).", "searches for saddles and their ends with a learned potential, and not DFT, 3 runs (141 atoms): 50 to 294 s each on one shared H100.", "relaxations with the learned potential PET-MAD and D3(BJ), 2 runs (119 atoms): 160 to 195 s each on 16 vCPUs (AMD EPYC, Intel Xeon).", "single points of a molecule or a capped cluster in HSE06-D3(BJ), ωB97M-V, r²SCAN+rVV10, in a triple-zeta basis, in PySCF, 4 runs (19 to 25 atoms): 136 to 246 s each on 8 vCPUs (AMD EPYC, Intel Xeon).", "single points of a molecule or a capped cluster in HSE06-D3(BJ), ωB97M-V, r²SCAN+rVV10, in a triple-zeta basis, in PySCF, 4 runs (44 atoms): 487 to 691 s each on 16 vCPUs (AMD EPYC, Intel Xeon)."]}